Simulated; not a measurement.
{"title": "HF breaking the Si–O back bond of (*O)₃SiF, on α-cristobalite SiO₂(101) with 4.9 single silanols per nm² (strained by -2%)", "sort": "cleavage of a back bond", "process": "chemical etching, by neutral molecules or atoms in a vacuum, with no ions, light or solvent", "equation": "(*O)₃SiF + HF(g) → (*O)₂SiF₂ + *OH", "notation": "A star marks an atom that is bound to the rest of the solid, a dot a dangling bond, and (g) one molecule or atom in the gas.", "surface": "α-cristobalite SiO₂(101) with 4.9 single silanols per nm². The slab was compressed by 2% along both directions of its plane, and its held atoms kept their heights. On the reacting Si atom, F took the place of OH.", "molecules": ["HF, hydrogen fluoride"], "series": [{"series": "A molecule breaks one of a surface atom's bonds (the proton's relay: none; the surface: α-cristobalite SiO₂(101) with 4.9 single silanols per nm²; the site: 1; the bond: to *O (a back bond); the atom's end groups: F; the atom's bonds to the solid: 3; the strain, in %: -2)", "what_changes": "the etchant", "here": "HF"}, {"series": "A molecule breaks one of a surface atom's bonds (the etchant: HF; the surface: α-cristobalite SiO₂(101) with 4.9 single silanols per nm²; the site: 1; the bond: to *O (a back bond); the atom's end groups: F; the atom's bonds to the solid: 3; the strain, in %: -2)", "what_changes": "the proton's relay", "here": "none"}, {"series": "A molecule breaks one of a surface atom's bonds (the etchant: HF; the proton's relay: none; the surface: α-cristobalite SiO₂(101) with 4.9 single silanols per nm²; the site: 1; the bond: to *O (a back bond); the atom's end groups: F; the atom's bonds to the solid: 3)", "what_changes": "the strain, in %", "here": "-2"}], "method": {"slab": "The slab was cut from the bulk crystal, with two sheets of tetrahedra. Its lowest layers are held at the bulk's places, and their cut bonds are capped with H. Its top was annealed with the learned potential PET-MAD-S 1.6, and r²SCAN+rVV10 then chose among several forms. For this record DFT relaxed all but the 40 held atoms of the slab's 111 (Si₃₂H₁₅O₆₃F), in a periodic cell of 12.60 by 12.60 Å at 99° (1.57 nm²) that is 22.5 Å high. The cell's sides and the held atoms' places were set beforehand, with our DFT code, another plane-wave PAW code.", "dft": "Plane-wave PAW DFT in VASP 6.6.1, with a cutoff of 500 eV, the Γ point alone, Gaussian smearing of 0.01 eV and a dipole correction. Each gas is one molecule in a box, at the same cutoff. The PAW datasets are VASP's F_GW_new, H_GW, O_GW_new and Si, whose projectors are applied in real space on slabs. Structures were converged on r²SCAN+rVV10's own forces, to 0.03 eV/Å unless a doubt says otherwise, by our optimiser, in which a learned potential only chooses the next point. Each energy is then a single point from a fresh start, with its total moment held at a whole number. Where a closed shell on a slab had orbitals that polarise easily, or a narrow gap, a start with opposed moments was tried too, and a triplet if that won, if the gap was narrow or, in r²SCAN+rVV10, if one atom had filled and empty levels close together. A molecule with a small gap was tried at other total moments. Other methods began from r²SCAN+rVV10's moments, and on a slab kept an open shell's total. The lowest state is given, and that search can miss a lower one. The values in HSE06-D3(BJ), rev-vdW-DF2 and RPBE are such single points on r²SCAN+rVV10's structures, and not those methods' own minima or saddles. RPBE has no dispersion term, so can put a state that dispersion binds, as it does a large adsorbed molecule, far too high. Short launches in RPBE start each run, seed its spins, and print the charges of r²SCAN+rVV10's orbitals, which they then hold still. Their energies and forces, of which VASP can warn, aren't used. HSE06's exact exchange is on VASP's coarser grid (PRECFOCK = Fast), which by an estimate puts about 1% of such cases off by 0.02 to 0.05 eV, or over 10% of a small value.", "search": "Paths were searched with the potential PET-MAD (PET-MAD-S 1.6, learned from r²SCAN without spin), with D3(BJ) added. From 3 choices of reacting atoms it relaxed 158 poses with the bonds half made, tried to climb from 9 of them to saddles, and drove the bonds from 16 other starts, and found 20 paths, repeats included. 4 of the lowest paths were then tried in DFT. The record gives one that runs downhill from the gas if there is one, and otherwise the lowest, preferring those without side reactions. Each saddle has a negative curvature in DFT, and was followed down on both sides. A lower path, or another reaction altogether, may exist. Any barrier between the gas and the path's start wasn't searched for in DFT. Beside those counts, a second search from 25 new starts, with another learned potential, offered DFT two further paths. The lowest product was also sought by a second search, from new starts.", "clusters": "A value “on a cluster” is the slab's in HSE06-D3(BJ), plus the named method's less HSE06-D3(BJ)'s on H6F2O3Si2, which is cut from each structure around the reacting atoms, with H on its 5 cut bonds. A gas is its own cluster. Those runs are PySCF's, all-electron and scalar-relativistic (X2C), with density fitting and no counterpoise correction. The functionals are in x2c-TZVPPall with added diffuse functions, and the VV10 and rVV10 terms are evaluated on densities that were converged without them. CCSD(T) is on restricted Hartree–Fock orbitals in x2c-TZVPPall, with a frozen core, and without the empty natural orbitals that MP2 and HSE06 hardly fill. MP2 adds those orbitals and the step to x2c-QZVPPall with diffuse functions, without extrapolating. Whatever the cluster leaves out, such as most of a molecule's binding by dispersion, stays the hybrid's. As a test of the cut, the change from r²SCAN+rVV10 to HSE06-D3(BJ) in the barrier differs by 0.01 eV between cluster and slab, or 1% of that value. In six steps of deposition, ωB97M-V's values on a cluster lay a mean 0.07 eV (6%) from its values on the whole slab in our DFT code, mostly binding more, and 0.19 eV (25%) for one adsorption.", "zero_point_terms": "They are harmonic, from the vibrations of 8 atoms at and around the reacting bonds, with all the others held. DFT's are from central differences of 0.03 Å, which soften the turning of an X–H, so that a free H₂'s or HF's reads up to about 200i cm⁻¹. "}, "known_errors": ["Where 17 saddles from the same search were set against experiments, mostly for small molecules on silicon and metals, r²SCAN+rVV10's energy from the gas was off by 0.38 eV on average (70% of their mean size), and too low in 16. Against seven measured activation energies of eliminations from silanes, halodisilanes and germanes in the gas, r²SCAN+rVV10 with zero-point terms was off by 0.18 eV on average (8%), and missed our mark on the changes between like reactions (0.28 eV off, or about 100% of their mean size). On those molecules ωB97M-V (7%) and CCSD(T) (5%) met our marks. The highest step of one atom's removal didn't predict the measured activation energies of eight whole etches of Si and SiO₂, and missed our mark. Three of those, all by halogens or their atoms, had a stage for which no path to a stable product was found, and the other five were off by 0.8 eV on average (about 80%). These checks, and any counts of repeated searches, are from calculations in our DFT code, another code. The quickest 26 of 28 steps that were searched afresh in both codes had the same sort of outcome, though in one a search found only a part of the path. Their r²SCAN+rVV10 barriers and other energies differed by a mean 0.018 eV (under 2%), and by at most 0.05 eV but for two reaction energies (0.13 and 0.28 eV), whose searches probably found different products. The other 2 weren't compared.", "In a random 44 steps with a whole barrier, a harder search from another seed moved that by a mean 0.04 eV (3%), and lowered no highest saddle by over 0.05 eV, but in two it found only a barrier 0.3 or 0.5 eV (5 or 48%) higher. Of eight with a partial or stray path, it lowered one by 1.05 eV (75% of those barriers' mean). Of 11 with no barrier, it gave a saddle in one. ", "Energies are electronic ones, extrapolated to no smearing, with no zero-point, thermal or entropy terms and no spin–orbit coupling. They hold for this slab and coverage, and the slab's size wasn't varied for this case."], "doubts": ["Some of these results are doubtful; see the notes after them."], "reacting_bonds": {"mechanism_searched": "The reacting Si atom gains F, and the O atom from which it parts gains H.", "site_and_mechanism": "directly", "bonds_to_form": ["Si81–F112", "O78–H113"], "bonds_to_break": ["F112–H113", "Si81–O78"]}, "outcome": "One saddle was found on the path.", "values": [{"quantity": "barrier", "definition": "The energy of the saddle less that of the adsorbed complex. The path itself starts 0.35 eV above the latter, and no barrier between those two was calculated.", "eV": {"r²SCAN+rVV10": 1.63, "CCSD(T) on a cluster": 1.85, "HSE06-D3(BJ)": 1.73, "rev-vdW-DF2": 1.59, "RPBE": 1.72, "ωB97M-V on a cluster": 1.73}, "agreement": "The slab's 3 methods with dispersion span 0.14 eV, or 9% of r²SCAN+rVV10's value.", "zero_point_term_to_add_eV": {"r²SCAN+rVV10": -0.07}}, {"quantity": "saddle's energy from the gas", "definition": "The energy of the saddle less that of the reactants apart. It's negative where the saddle lies below the gas's level.", "eV": {"r²SCAN+rVV10": 0.94, "CCSD(T) on a cluster": 1.23, "HSE06-D3(BJ)": 1.1, "rev-vdW-DF2": 0.95, "RPBE": 1.35, "ωB97M-V on a cluster": 1.1}, "agreement": "The slab's 3 methods with dispersion agree on the sign, and span 0.16 eV, or 17% of r²SCAN+rVV10's value. RPBE, without dispersion, has the same sign as r²SCAN+rVV10.", "zero_point_term_to_add_eV": {"r²SCAN+rVV10": 0.01}}, {"quantity": "reverse barrier", "definition": "The energy of the saddle less that of the path's end.", "eV": {"r²SCAN+rVV10": 0.84, "CCSD(T) on a cluster": 0.96, "HSE06-D3(BJ)": 0.84, "rev-vdW-DF2": 0.75, "RPBE": 0.8, "ωB97M-V on a cluster": 0.89}, "agreement": "The slab's 3 methods with dispersion span 0.09 eV, or 11% of r²SCAN+rVV10's value.", "zero_point_term_to_add_eV": {"r²SCAN+rVV10": -0.09}}, {"quantity": "adsorption energy", "definition": "The energy of the adsorbed complex less that of the reactants apart. It's negative where the gas binds, before it reacts. Only places near the reacting sites were searched.", "eV": {"r²SCAN+rVV10": -0.69, "CCSD(T) on a cluster": -0.62, "HSE06-D3(BJ)": -0.63, "rev-vdW-DF2": -0.64, "RPBE": -0.37, "ωB97M-V on a cluster": -0.63}, "agreement": "The slab's 3 methods with dispersion agree on the sign, and span 0.06 eV, or 9% of r²SCAN+rVV10's value. RPBE, without dispersion, has the same sign as r²SCAN+rVV10.", "zero_point_term_to_add_eV": {"r²SCAN+rVV10": 0.08}}, {"quantity": "reaction energy", "definition": "The energy of the path's end less that of the reactants apart. It's negative where the step releases energy. The product is the minimum in which this path ends, and may not be the lowest.", "eV": {"r²SCAN+rVV10": 0.1, "CCSD(T) on a cluster": 0.27, "HSE06-D3(BJ)": 0.26, "rev-vdW-DF2": 0.19, "RPBE": 0.55, "ωB97M-V on a cluster": 0.21}, "agreement": "The slab's 3 methods with dispersion agree on the sign, and span 0.16 eV. RPBE, without dispersion, has the same sign as r²SCAN+rVV10.", "zero_point_term_to_add_eV": {"r²SCAN+rVV10": 0.1}}, {"quantity": "reaction energy to the lowest product found", "definition": "The same equation's energy, to the lowest product of a separate search over sites and conformers, which a learned potential proposed and DFT relaxed. No path to that product was calculated. This case's series take this value. Its route or site: directly. In it O57 is bonded to H113 and Si53; Si81 is bonded to F111, F112, O85 and O78; F112 is bonded to Si81; H113 is bonded to O57.", "eV": {"r²SCAN+rVV10": -0.49, "HSE06-D3(BJ)": -0.31, "rev-vdW-DF2": -0.39, "RPBE": -0.07}, "agreement": "The slab's 3 methods with dispersion agree on the sign, and span 0.18 eV, or 37% of r²SCAN+rVV10's value. RPBE, without dispersion, has the same sign as r²SCAN+rVV10."}], "rate_constants": {"about": "log₁₀ of rates in s⁻¹ over one saddle at one site, by harmonic transition-state theory. Each takes its method's energies, and r²SCAN+rVV10's quantum vibrations of the atoms that the zero-point terms cover, with those under 50 cm⁻¹ raised to that. The spread is that of the methods with dispersion. It isn't the whole error, since tunnelling, other paths, anharmonic motion and the other atoms' entropy are left out. None is given where a barrier is too low for the theory, or from a molecule that the method binds by under 3kT. They haven't been checked against measurements, and aren't rates of growth or etching.", "tables": [{"of": "From the gas over the saddle. It's for a free site and an ideal gas at 1 Torr, and holds while adsorbed molecules mostly desorb again. None is given where they would mostly fill the site.", "rates": [{"celsius": 25, "log10_per_second": {"r²SCAN+rVV10": null, "CCSD(T) on a cluster": -18.1, "HSE06-D3(BJ)": -16.0, "rev-vdW-DF2": null, "RPBE": -20.2, "ωB97M-V on a cluster": -16.0}}, {"celsius": 250, "log10_per_second": {"r²SCAN+rVV10": -6.5, "CCSD(T) on a cluster": -9.3, "HSE06-D3(BJ)": -8.1, "rev-vdW-DF2": -6.6, "RPBE": -10.5, "ωB97M-V on a cluster": -8.1}, "spread_in_decades": 2.8}, {"celsius": 600, "log10_per_second": {"r²SCAN+rVV10": -2.8, "CCSD(T) on a cluster": -4.5, "HSE06-D3(BJ)": -3.8, "rev-vdW-DF2": -2.9, "RPBE": -5.2, "ωB97M-V on a cluster": -3.8}, "spread_in_decades": 1.7}]}, {"of": "From the adsorbed complex over the saddle. The molecule can desorb instead, so this doesn't rank gases by how readily they react.", "rates": [{"celsius": 25, "log10_per_second": {"r²SCAN+rVV10": -14.2, "CCSD(T) on a cluster": -17.9, "HSE06-D3(BJ)": -15.9, "rev-vdW-DF2": -13.4, "RPBE": -15.7, "ωB97M-V on a cluster": -15.9}, "spread_in_decades": 4.5}, {"celsius": 250, "log10_per_second": {"r²SCAN+rVV10": -2.9, "CCSD(T) on a cluster": -5.0, "HSE06-D3(BJ)": -3.8, "rev-vdW-DF2": -2.4, "RPBE": -3.7, "ωB97M-V on a cluster": -3.8}, "spread_in_decades": 2.6}, {"celsius": 600, "log10_per_second": {"r²SCAN+rVV10": 3.2, "CCSD(T) on a cluster": 1.9, "HSE06-D3(BJ)": 2.6, "rev-vdW-DF2": 3.5, "RPBE": 2.7, "ωB97M-V on a cluster": 2.6}, "spread_in_decades": 1.6}]}, {"of": "Backwards from the path's end over the saddle.", "rates": [{"celsius": 25, "log10_per_second": {"r²SCAN+rVV10": -0.2, "CCSD(T) on a cluster": -2.3, "HSE06-D3(BJ)": -0.2, "rev-vdW-DF2": 1.3, "RPBE": 0.4, "ωB97M-V on a cluster": -1.1}, "spread_in_decades": 3.6}, {"celsius": 250, "log10_per_second": {"r²SCAN+rVV10": 5.3, "CCSD(T) on a cluster": 4.1, "HSE06-D3(BJ)": 5.3, "rev-vdW-DF2": 6.2, "RPBE": 5.7, "ωB97M-V on a cluster": 4.8}, "spread_in_decades": 2.1}, {"celsius": 600, "log10_per_second": {"r²SCAN+rVV10": 8.2, "CCSD(T) on a cluster": 7.5, "HSE06-D3(BJ)": 8.2, "rev-vdW-DF2": 8.7, "RPBE": 8.4, "ωB97M-V on a cluster": 7.9}, "spread_in_decades": 1.2}]}]}, "states": {"about": "All of these are r²SCAN+rVV10's, unless a key names another method. An atom's number is its place in the cell, and a bonded neighbour is any atom within about 1.3 times the sum of the covalent radii, which at a saddle can be a mere contact. Energies count from the surface before the step, with any arriving gas far away. An imaginary wavenumber is from DFT's curvature along a direction that the optimiser's model gave, so its size is roughly a lower limit. Stiff vibrations are the harmonic ones above 1300 cm⁻¹, of the atoms around the reacting bonds alone. A slab's gap and edges are those of the whole thin slab at its k-points, surface states and underside included, so they aren't the material's own. Where a molecule has no bound empty level, its LUMO is a state of its box. The dipole is the whole cell's, and is positive where its positive end is on top. Bader's charges are from VASP's smooth valence density, in basins that critic2 found, and in tests lay up to 0.23 e from those of our DFT code (about 6% of Si's, and 10% of H's). ", "in_order": [{"state": "the surface before the step", "is": "a minimum", "lengths_Å": {"Si81–O78": 1.61}, "bonded_neighbours_Å": {"O78": "Si81 1.61, Si54 1.62", "Si81": "F111 1.58, O85 1.61, O78 1.61, O57 1.61"}, "bader_charges_e": {"O78": -1.63, "Si81": 3.26}, "gap_eV": {"r²SCAN+rVV10": 6.76, "HSE06-D3(BJ)": 7.83}, "band_edges_from_the_vacuum_eV": {"r²SCAN+rVV10": {"highest_filled": -8.26, "lowest_empty": -1.5}, "HSE06-D3(BJ)": {"highest_filled": -9.2, "lowest_empty": -1.37}}, "dipole_e_Å": -0.09, "angles_deg": {"Si81–O78–Si54": 134}}, {"state": "the arriving gas", "is": "a molecule of HF", "lengths_Å": {"F112–H113": 0.92}, "stiff_vibrations_per_cm": [4055], "bonded_neighbours_Å": {"F112": "H113 0.92", "H113": "F112 0.92"}, "bader_charges_e": {"F112": -0.77, "H113": 0.77}, "homo_lumo_gap_eV": {"r²SCAN+rVV10": 9.72, "HSE06-D3(BJ)": 10.73}}, {"state": "the adsorbed complex", "is": "a minimum off the path, the lowest that was found with the gas whole, which may lie at another site", "energy_eV": -0.69, "lengths_Å": {"F112–H113": 0.95, "H113–O97": 1.66, "F112–H102": 1.84}, "stiff_vibrations_per_cm": [3380], "bonded_neighbours_Å": {"O97": "H101 0.97, Si73 1.64", "H102": "O98 0.98", "F112": "H113 0.95", "H113": "F112 0.95"}, "bader_charges_e": {"O97": -1.5, "H102": 0.69, "F112": -0.81, "H113": 0.78, "sum over the atoms from the gas": -0.03}, "gap_eV": {"r²SCAN+rVV10": 6.83, "HSE06-D3(BJ)": 7.94}, "dipole_e_Å": -0.28}, {"state": "the path's start", "is": "a minimum", "energy_eV": -0.35, "lengths_Å": {"Si81–F112": 3.52, "O78–H113": 2.86, "F112–H113": 0.94, "Si81–O78": 1.61}}, {"state": "the saddle", "is": "a saddle", "energy_eV": 0.94, "lengths_Å": {"Si81–F112": 1.87, "O78–H113": 1.11, "F112–H113": 1.27, "Si81–O78": 1.76}, "angles_deg": {"H113–F112–Si81": 76, "O78–Si81–F112": 72, "F112–H113–O78": 128, "Si81–O78–H113": 84}, "imaginary_wavenumber_per_cm": 555, "stiff_vibrations_per_cm": [2170], "bonded_neighbours_Å": {"O78": "H113 1.11, Si54 1.66, Si81 1.76", "Si81": "F111 1.59, F112 1.87, O85 1.61, O57 1.67, O78 1.76", "F112": "Si81 1.87", "H113": "O78 1.11"}, "bader_charges_e": {"O78": -1.57, "Si81": 3.27, "F112": -0.8, "H113": 0.69, "sum over the atoms from the gas": -0.1}, "gap_eV": {"r²SCAN+rVV10": 6.51, "HSE06-D3(BJ)": 7.61}, "dipole_e_Å": -0.18}, {"state": "the path's end", "is": "a minimum", "energy_eV": 0.1, "lengths_Å": {"Si81–F112": 1.59, "O78–H113": 0.97, "F112–H113": 3.05, "Si81–O78": 2.63}, "stiff_vibrations_per_cm": [3716], "bonded_neighbours_Å": {"O78": "H113 0.97, Si54 1.62", "Si81": "F111 1.58, F112 1.59, O85 1.61, O57 1.62", "F112": "Si81 1.59", "H113": "O78 0.97"}, "bader_charges_e": {"O78": -1.5, "Si81": 3.27, "F112": -0.84, "H113": 0.7, "sum over the atoms from the gas": -0.14}, "gap_eV": {"r²SCAN+rVV10": 6.82, "HSE06-D3(BJ)": 7.92}, "dipole_e_Å": -0.22}]}, "structures": {"about": "Positions in Å of the reacting groups and the atoms that hold them, with the vacuum along +z. The minima and saddles are r²SCAN+rVV10's. The slab is periodic in its plane, so two bonded atoms may be printed a cell apart.", "the path's start": "Si54 4.46 0.42 11.28; O57 7.08 -1.49 11.64; O78 5.61 0.51 12.42; Si81 6.93 -0.35 12.77; O85 8.22 0.60 12.88; F111 6.71 -1.03 14.18; F112 5.62 2.09 14.95; H113 5.54 2.71 14.25", "the saddle": "Si54 4.45 0.36 11.24; O57 7.10 -1.41 11.66; O78 5.61 0.41 12.42; Si81 7.04 -0.44 13.02; O85 8.35 0.48 12.91; F111 7.02 -1.60 14.11; F112 6.40 0.65 14.40; H113 5.62 0.89 13.42", "the path's end": "Si54 4.55 0.49 11.25; O57 7.21 -1.66 12.01; O78 5.69 0.80 12.35; Si81 7.51 -0.81 13.35; O85 8.25 0.58 12.98; F111 8.47 -1.56 14.37; F112 6.22 -0.71 14.26; H113 6.22 1.61 12.28"}, "notes_on_the_results": {"doubts": ["DFT also followed a path whose top lies 0.10 eV lower. It was passed over for a side reaction or for its product, so there may be an easier way."]}, "run_times": ["search for the lowest product with the learned potential PET-MAD and D3(BJ) (113 atoms): 460 s on 16 vCPUs (AMD EPYC).", "search for the step's paths with the learned potential PET-MAD and D3(BJ) (113 atoms): 3,714 s on 16 vCPUs (AMD EPYC).", "starts for a second search with the learned potential PET-MAD and D3(BJ) (113 atoms): 391 s on 8 vCPUs (AMD EPYC).", "searches for saddles and their ends with a learned potential, and not DFT (113 atoms): 42 s on one shared H100.", "single points on a second search's paths with the learned potential PET-MAD and D3(BJ) (113 atoms): 101 s on 4 vCPUs (AMD EPYC).", "first guesses at the step's saddles with the learned potential PET-MAD and D3(BJ) (113 atoms): 351 s on 16 vCPUs (AMD EPYC).", "relaxations with a learned potential, and not DFT (113 atoms): 51 s on one shared H100.", "checks of the proposed structures with the learned potential PET-MAD and D3(BJ) (113 atoms): 29 s on 8 vCPUs (AMD EPYC).", "single points of a molecule or a capped cluster in HSE06-D3(BJ), ωB97M-V, r²SCAN+rVV10, in a triple-zeta basis, in PySCF, 5 runs (2 to 13 atoms): 10 to 84 s each on 8 vCPUs (AMD EPYC).", "CCSD(T) of a molecule or a capped cluster in a triple-zeta basis, with MP2 in a quadruple-zeta one, in PySCF, 2 runs (2 to 11 atoms): 10 to 120 s each on 8 vCPUs (AMD EPYC).", "CCSD(T) of a molecule or a capped cluster in a triple-zeta basis, with MP2 in a quadruple-zeta one, in PySCF, 3 runs (13 atoms): 120 to 274 s each on 16 vCPUs (AMD EPYC)."]}